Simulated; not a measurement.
{"series": "F (between the sites) paired with another guest in CuAl₂", "what_changes": "the other guest", "about": "These values are gathered from the members' own records, and the series may have further members that aren't given here. A pair of members is compared in the methods that have both. The methods disagree on it if two put it in opposite orders, each by more than any stated margin, and it's otherwise too close to tell if one is within that margin. Signs are counted likewise. A percentage is null where the mean size is within the margin. Agreement between methods doesn't show that they're right.", "quantities": [{"quantity": "the greatest binding energy among the forms calculated, positive where the two attract, in eV", "methods_and_checks": ["Plane-wave PAW DFT in VASP 6.6.1, at 0 K and with no zero-point energy, in one periodic supercell of the ideal crystal. The learned potential PET-MAD proposed starts, and r²SCAN relaxed them. PBEsol and RPBE are single points on those structures, scaled to each one's own volume, and might themselves prefer others. All three share r²SCAN's corrections for a denser k-mesh and for elastic images. Against five measured pairs of substitutional metals in Cu and Ag, r²SCAN's mean error is 0.03 eV (29%), and it missed our mark on their differences, so close members may be out of order. It binds six measured pairs with interstitial guests in Nb and Ta 8 to 80% too weakly, which met our mark for two interstitials, and missed it for an interstitial with a substitutional guest. Compounds haven't been checked. In three tests in Al and Cu, a larger cell moved r²SCAN's values by 0.001 to 0.08 eV (2 to 60%)."], "members": [{"member": "C (between the sites)", "note": "r²SCAN's are 3.10 Å apart. Its own record lists doubts.", "r²SCAN": 0.28, "PBEsol": 0.223, "RPBE": 0.21}, {"member": "Mn (in place of Cu)", "note": "r²SCAN's are 3.31 Å apart. Its own record lists doubts.", "r²SCAN": 0.013, "PBEsol": 0.002, "RPBE": 0.007}, {"member": "O (between the sites)", "note": "r²SCAN's are 2.94 Å apart. Its own record lists doubts.", "r²SCAN": 0.326, "PBEsol": 0.288, "RPBE": 0.275}, {"member": "Ti (in place of Al)", "note": "r²SCAN's are 3.93 Å apart. Its own record lists doubts.", "r²SCAN": 0.184, "PBEsol": 0.166, "RPBE": 0.155}], "agreement": {"margin": 0.02, "all methods": {"on_each_member's_sign": {"agree": 3, "disagree": 0, "too_close_to_tell": 1}, "on_each_pair's_order": {"agree": 6, "disagree": 0}}, "PBEsol against r²SCAN": {"on_each_member's_sign": {"agree": 3, "disagree": 0, "too_close_to_tell": 1}, "on_each_pair's_order": {"agree": 6, "disagree": 0}, "mean_difference": -0.031, "mean_absolute_difference_as_percent_of_the_mean_size": 15.4, "mean_absolute_difference_in_changes_between_members_as_percent_of_their_mean_size": 15.3}, "RPBE against r²SCAN": {"on_each_member's_sign": {"agree": 3, "disagree": 0, "too_close_to_tell": 1}, "on_each_pair's_order": {"agree": 6, "disagree": 0}, "mean_difference": -0.039, "mean_absolute_difference_as_percent_of_the_mean_size": 19.4, "mean_absolute_difference_in_changes_between_members_as_percent_of_their_mean_size": 20.7}}}, {"quantity": "the binding energy of the closest form calculated (r²SCAN's lowest of any within 0.15 Å of the least distance), positive where the two attract, in eV", "methods_and_checks": ["Plane-wave PAW DFT in VASP 6.6.1, at 0 K and with no zero-point energy, in one periodic supercell of the ideal crystal. The learned potential PET-MAD proposed starts, and r²SCAN relaxed them. PBEsol and RPBE are single points on those structures, scaled to each one's own volume, and might themselves prefer others. All three share r²SCAN's corrections for a denser k-mesh and for elastic images. Against five measured pairs of substitutional metals in Cu and Ag, r²SCAN's mean error is 0.03 eV (29%), and it missed our mark on their differences, so close members may be out of order. It binds six measured pairs with interstitial guests in Nb and Ta 8 to 80% too weakly, which met our mark for two interstitials, and missed it for an interstitial with a substitutional guest. Compounds haven't been checked. In three tests in Al and Cu, a larger cell moved r²SCAN's values by 0.001 to 0.08 eV (2 to 60%)."], "members": [{"member": "C (between the sites)", "note": "r²SCAN's are 3.10 Å apart. Its own record lists doubts.", "r²SCAN": 0.28, "PBEsol": 0.223, "RPBE": 0.21}, {"member": "Mn (in place of Cu)", "note": "r²SCAN's are 3.31 Å apart. Its own record lists doubts.", "r²SCAN": 0.013, "PBEsol": 0.002, "RPBE": 0.007}, {"member": "O (between the sites)", "note": "r²SCAN's are 2.94 Å apart. Its own record lists doubts.", "r²SCAN": 0.326, "PBEsol": 0.288, "RPBE": 0.275}, {"member": "Ti (in place of Al)", "note": "r²SCAN's are 1.90 Å apart. Its own record lists doubts.", "r²SCAN": -0.485, "PBEsol": -0.33, "RPBE": -0.296}], "agreement": {"margin": 0.02, "all methods": {"on_each_member's_sign": {"agree": 3, "disagree": 0, "too_close_to_tell": 1}, "on_each_pair's_order": {"agree": 6, "disagree": 0}}, "PBEsol against r²SCAN": {"on_each_member's_sign": {"agree": 3, "disagree": 0, "too_close_to_tell": 1}, "on_each_pair's_order": {"agree": 6, "disagree": 0}, "mean_difference": 0.0122, "mean_absolute_difference_as_percent_of_the_mean_size": 23.6, "mean_absolute_difference_in_changes_between_members_as_percent_of_their_mean_size": 24.6}, "RPBE against r²SCAN": {"on_each_member's_sign": {"agree": 3, "disagree": 0, "too_close_to_tell": 1}, "on_each_pair's_order": {"agree": 6, "disagree": 0}, "mean_difference": 0.0155, "mean_absolute_difference_as_percent_of_the_mean_size": 28.6, "mean_absolute_difference_in_changes_between_members_as_percent_of_their_mean_size": 30.4}}}]}